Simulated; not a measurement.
{"formula": "Cs3VO(CO3)(O2)2", "space_group": "Cm", "property": "infrared spectrum", "method": {"name": "r²SCAN, from the harmonic vibrations at Γ and the Born charges", "program": "dft", "known_error": "In our tests of r²SCAN on 200 measured infrared and Raman lines of 41 crystals, half of the frequencies were within 1.6% and nine in ten within 7%, soft ones worst, but no intensity was compared with a measurement."}, "notes": ["By symmetry, the optical modes are 21A′ + 15A″, seen in both Raman and infrared spectra.", "Only a few kinds of bond are examined in naming a mode's motion, so it may also stretch others.", "The lines are at their harmonic, transverse frequencies. Stability away from Γ wasn't calculated. Intensities are areas, averaged over directions and for a mole of the formula as it's written. A relative one has the largest as 100. Brackets give the direction of the field that is absorbed. Only the main shares of the kinetic energy are given.", "The remaining notes are on the crystal's structure and ground state.", "In a chromate or an alkali metal's vanadate, the gap in r²SCAN can be too wide, as four were by 15 to 23% in our tests."], "values": {"infrared_active_lines": 36, "strongest_line_cm-1": 1567, "its_intensity_km_per_mol": 1615, "total_intensity_km_per_mol": 4922, "highest_polar_longitudinal_frequency_cm-1": 1607, "lines": [{"frequency_cm-1": 47, "symmetry": "A″ (∥ b)", "relative_intensity": 0, "raman_active": true, "kinetic_energy": "Cs 85%"}, {"frequency_cm-1": 48, "symmetry": "A′ (⊥ b)", "relative_intensity": 0, "raman_active": true, "kinetic_energy": "Cs 90%"}, {"frequency_cm-1": 57, "symmetry": "A″ (∥ b)", "relative_intensity": 0, "raman_active": true, "kinetic_energy": "Cs 95%"}, {"frequency_cm-1": 59, "symmetry": "A′ (⊥ b)", "relative_intensity": 0, "raman_active": true, "kinetic_energy": "Cs 89%"}, {"frequency_cm-1": 66, "symmetry": "A″ (∥ b)", "relative_intensity": 2, "raman_active": true, "kinetic_energy": "Cs 75%, O 17%"}, {"frequency_cm-1": 71, "symmetry": "A′ (⊥ b)", "relative_intensity": 2, "raman_active": true, "kinetic_energy": "Cs 70%, O 23%"}, {"frequency_cm-1": 73, "symmetry": "A′ (⊥ b)", "relative_intensity": 3, "raman_active": true, "kinetic_energy": "Cs 62%, O 26%"}, {"frequency_cm-1": 94, "symmetry": "A″ (∥ b)", "relative_intensity": 3, "raman_active": true, "kinetic_energy": "O 57%, Cs 32%"}, {"frequency_cm-1": 102, "symmetry": "A″ (∥ b)", "relative_intensity": 0, "raman_active": true, "kinetic_energy": "O 66%, Cs 30%"}, {"frequency_cm-1": 109, "symmetry": "A′ (⊥ b)", "relative_intensity": 10, "raman_active": true, "kinetic_energy": "O 45%, Cs 36%"}, {"frequency_cm-1": 125, "symmetry": "A′ (⊥ b)", "relative_intensity": 2, "raman_active": true, "kinetic_energy": "O 75%"}, {"frequency_cm-1": 126, "symmetry": "A″ (∥ b)", "relative_intensity": 2, "raman_active": true, "kinetic_energy": "O 84%"}, {"frequency_cm-1": 149, "symmetry": "A″ (∥ b)", "relative_intensity": 2, "raman_active": true, "kinetic_energy": "O 88%", "motion": "turns CO₃ groups"}, {"frequency_cm-1": 174, "symmetry": "A′ (⊥ b)", "relative_intensity": 1, "raman_active": true, "kinetic_energy": "O 71%, V 22%"}, {"frequency_cm-1": 196, "symmetry": "A′ (⊥ b)", "relative_intensity": 0, "raman_active": true, "kinetic_energy": "O 96%"}, {"frequency_cm-1": 216, "symmetry": "A″ (∥ b)", "relative_intensity": 0, "raman_active": true, "kinetic_energy": "O 99%", "motion": "turns CO₃ groups"}, {"frequency_cm-1": 255, "symmetry": "A′ (⊥ b)", "relative_intensity": 0, "raman_active": true, "kinetic_energy": "O 94%"}, {"frequency_cm-1": 287, "symmetry": "A″ (∥ b)", "relative_intensity": 0, "raman_active": true, "kinetic_energy": "O 93%"}, {"frequency_cm-1": 296, "symmetry": "A′ (⊥ b)", "relative_intensity": 2, "raman_active": true, "kinetic_energy": "O 81%, V 19%"}, {"frequency_cm-1": 299, "symmetry": "A″ (∥ b)", "relative_intensity": 0, "raman_active": true, "kinetic_energy": "O 96%", "motion": "turns O₂ groups"}, {"frequency_cm-1": 318, "symmetry": "A′ (⊥ b)", "relative_intensity": 0, "raman_active": true, "kinetic_energy": "O 91%"}, {"frequency_cm-1": 332, "symmetry": "A″ (∥ b)", "relative_intensity": 0, "raman_active": true, "kinetic_energy": "O 92%"}, {"frequency_cm-1": 379, "symmetry": "A′ (⊥ b)", "relative_intensity": 6, "raman_active": true, "kinetic_energy": "O 71%, V 27%"}, {"frequency_cm-1": 435, "symmetry": "A″ (∥ b)", "relative_intensity": 4, "raman_active": true, "kinetic_energy": "O 93%", "motion": "turns O₂ groups"}, {"frequency_cm-1": 488, "symmetry": "A′ (⊥ b)", "relative_intensity": 1, "raman_active": true, "kinetic_energy": "O 89%", "motion": "shifts O₂ groups"}, {"frequency_cm-1": 601, "symmetry": "A″ (∥ b)", "relative_intensity": 23, "raman_active": true, "kinetic_energy": "O 54%, V 46%", "motion": "stretches V–O"}, {"frequency_cm-1": 639, "symmetry": "A′ (⊥ b)", "relative_intensity": 11, "raman_active": true, "kinetic_energy": "O 65%, V 35%", "motion": "stretches V–O"}, {"frequency_cm-1": 683, "symmetry": "A′ (⊥ b)", "relative_intensity": 2, "raman_active": true, "kinetic_energy": "O 92%", "motion": "bends CO₃ groups"}, {"frequency_cm-1": 730, "symmetry": "A′ (⊥ b)", "relative_intensity": 7, "raman_active": true, "kinetic_energy": "O 92%", "motion": "bends CO₃ groups"}, {"frequency_cm-1": 841, "symmetry": "A″ (∥ b)", "relative_intensity": 2, "raman_active": true, "kinetic_energy": "C 79%, O 21%", "motion": "bends CO₃ groups"}, {"frequency_cm-1": 927, "symmetry": "A′ (⊥ b)", "relative_intensity": 35, "raman_active": true, "kinetic_energy": "O 77%, V 23%", "motion": "stretches V–O"}, {"frequency_cm-1": 936, "symmetry": "A″ (∥ b)", "relative_intensity": 17, "raman_active": true, "kinetic_energy": "O 98%", "motion": "stretches O–O"}, {"frequency_cm-1": 960, "symmetry": "A′ (⊥ b)", "relative_intensity": 5, "raman_active": true, "kinetic_energy": "O 98%", "motion": "stretches O–O"}, {"frequency_cm-1": 1054, "symmetry": "A′ (⊥ b)", "relative_intensity": 4, "raman_active": true, "kinetic_energy": "O 95%", "motion": "stretches C–O symmetrically"}, {"frequency_cm-1": 1345, "symmetry": "A′ (⊥ b)", "relative_intensity": 53, "raman_active": true, "kinetic_energy": "C 68%, O 31%", "motion": "stretches C–O antisymmetrically"}, {"frequency_cm-1": 1567, "symmetry": "A′ (⊥ b)", "relative_intensity": 100, "raman_active": true, "kinetic_energy": "C 72%, O 28%", "motion": "stretches C–O antisymmetrically"}]}, "structure": {"cell": {"a": 9.45, "b": 10.113, "c": 6.18, "beta": 123.3}, "sites": [["Cs", "2a", 0, 0, 0], ["Cs", "4b", 0.0321, 0.2808, 0.5468], ["V", "2a", 0.4038, 0, 0.9144], ["C", "2a", 0.7264, 0, 0.2418], ["O", "2a", 0.3001, 0, 0.6001], ["O", "2a", 0.634, 0, 0.3353], ["O", "2a", 0.6404, 0, 0.9857], ["O", "2a", 0.8855, 0, 0.3765], ["O", "4b", 0.2978, 0.127, -0.003], ["O", "4b", 0.4258, 0.1896, 0.9728]], "relaxed_in": "r²SCAN", "starting_structure": "a measured one from the Crystallography Open Database"}, "ground_state": {"method": "r²SCAN", "program": "dft", "energy_above_hull_meV_per_atom": 48, "magnetic_order": "none"}, "notes_on_the_results": {"notes": ["The Born charges, as means over directions and each element's atoms, are 1.41 for Cs, 2.97 for V, 2.00 for C and −1.15 for O. A line's dipole needn't follow from the mean Born charges, since their principal values run from 1.13 to 1.68 for Cs, from 2.32 to 3.35 for V, from 0.14 to 3.70 for C and from −2.73 to −0.29 for O."]}, "run_times": {"this_property": ["r²SCAN DFPT Γ-point phonons, permittivity and Born charges with their ground state (13 atoms, 75 k-points, further k-points of its own for the field's response): 40 s on 16 vCPUs (AMD EPYC)."]}}